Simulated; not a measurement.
{"step": "Ni(CH3NC(CH3)NCH2)* → Ni* + CH3NC(CH3)NCH2*", "face": "Ni₂Al₃(10-11)", "about": "Part of a network of reactions for the thermal atomic layer deposition of Ni2Al3 on itself. The slab was cut from the crystal at rev-vdW-DF2's lattice (a = 4.023, c = 4.895 Å), and is 8.5 Å thick, with its lowest 56% of atoms held and Al outermost. In rev-vdW-DF2 it had the lowest surface energy of 27 endings of 9 low-index faces that aren't polar, each in its smallest cell, at chemical potentials midway between those of the film's equilibria with its two neighbouring solids. In rev-vdW-DF2's tests of this slab with Cl, CO and an adatom, a finer k-mesh than the energies' moved an energy of adsorption by up to 0.01 eV (0.9%), a wider cell (where the site was the same) by 0.01 eV (0.9%), and more held layers by 0.04 eV (2.9%), where the percentages are of those energies' mean size.", "method": "Plane-wave PAW DFT in our DFT code. rev-vdW-DF2 made the structures and vibrations, from starts that learned potentials proposed, and r²SCAN+rVV10, optB88-vdW and RPBE are single points on those structures. optB88-vdW is close kin to rev-vdW-DF2, so their agreement shows little, and RPBE has no dispersion, so it binds large fragments too weakly. A star marks what is adsorbed. Each fragment is alone in its cell on a clean face, where a film that grows is crowded and rough. Energies are electronic, with no zero-point energy unless they say so. The slab is Al60Ni30, with its lowest 50 atoms held, in a cell of 1.21 nm² by 27.5 Å, with a dipole correction. Its k-mesh is 2×2 shifted for structures and 3×3 for energies, which are extrapolated from a Gaussian smearing of 0.2 eV. Each energy had a search for lower electronic states. rev-vdW-DF2's also tested for a magnet, and the other methods have spin only where it found one. Wavenumbers are with the slab held still, so by the reduced mass the stretch of a bond to one of its atoms is too low, by up to about half where that atom is much the lighter. Reactants and products are each at their lowest found, and apart, from runs that aren't among those timed here. Atoms count as bonded within 1.22 times the sum of their covalent radii plus 0.1 Å, and hollows of different stacking aren't told apart.", "search": "The learned potential PET-MAD began 32 scans, and refined the lowest, which it also tried at 24 other places. Another learned potential climbed from 32 copies of the lowest tops. DFT tried 2 of the lowest paths, and a lower one may exist. Moves between sites and conformers are taken to be faster than the step. One calculator jumped between all these structures, which is the likely cause of any warning on its trajectory's energy.", "known_errors": ["Against 15 barriers of small molecules on Ru, Rh, Ir and NiAl, derived from measurements (three are those of functionals that match molecular beams, one of them RPBE), the mean absolute error was 0.41 eV (46% of the mean size) in rev-vdW-DF2, 0.50 (55%) in r²SCAN+rVV10, 0.35 (39%) in optB88-vdW and 0.16 (18%) in RPBE. On average rev-vdW-DF2 put the 7 from the gas 0.56 eV (77%) too low, the 5 splittings on the surface 0.29 eV (31%) too low and the 3 recombinations 0.28 eV (22%) too high. In rev-vdW-DF2, 29 differences between them of over 0.2 eV (0.87 on average) were 58% off, and 86% had the right sign. So rev-vdW-DF2 missed our pass mark (0.2 eV and 25%, with differences under 50% off and 85% right in sign). RPBE met it. Trends between faces are barely tested. No measured case had a halogen, a precursor or a large ligand, or was on Mo or a silicide.", "In all 26 whole reactions that were checked against tabulated enthalpies (of metal halides, carbonyls and RuO₄), all four methods put the way from the gaseous precursor to the film too far uphill, by a mean 1.6 to 1.9 eV a molecule (47% to 57% of the mean size). Their spread doesn't show this error, and how it's shared among the steps is unknown.", "A random 162 steps were searched again on PET-MAD alone, about three times as hard and from another seed. In rev-vdW-DF2 its top was over 0.1 eV lower (about 14% of a typical barrier) in 24, and that much higher in 11. Only 10 of the lower ones were converged saddles that lead to the products, and those were at most 0.5 eV lower.", "As a test of the program alone, VASP made r²SCAN+rVV10 single points on the same structures for 1099 steps of smaller fragments without spin. Its barriers differed from our DFT code's by a mean 0.004 eV (0.6% of their mean size), and by at most 0.03."], "outcome": "The top is a saddle that was converged on DFT's forces, with a negative curvature along its mode. DFT relaxations from its two sides gave the structures before and after it. Those could stop at 0.05 eV/Å, so either may be a shelf and no true minimum.", "top_above_the_reactants_eV": {"rev-vdW-DF2": 0.67, "r²SCAN+rVV10": 0.78, "optB88-vdW": 0.65, "RPBE": 0.59, "range": "0.19 eV, 28% of their mean size (0.13 eV without RPBE)"}, "reaction_energy_eV": {"rev-vdW-DF2": -0.21, "r²SCAN+rVV10": -0.12, "optB88-vdW": -0.25, "RPBE": -0.38, "range": "0.26 eV, 108% of their mean size (0.13 eV without RPBE)", "signs": "agree"}, "rates": {"about": "By transition-state theory, at kT/h over the highest in free energy of the top and the two sides, with no tunnelling, diffusion or count of equivalent paths. Where two fragments meet, a constant is per site, and is to be multiplied by both coverages. The adsorbate's atoms vibrate harmonically on a rigid slab, with imaginary modes and those under 50 cm⁻¹ raised to that, which understates the entropy of what is loosely bound.", "°C": [200, 300, 400], "forward": {"rev-vdW-DF2_zero_point_change_to_the_top_eV": 0.0, "rev-vdW-DF2_prefactor_over_the_top_at_300_°C_per_s": "3.0e+12", "log10_rate_constant_per_s": {"rev-vdW-DF2": [5.4, 6.6, 7.5], "r²SCAN+rVV10": [4.2, 5.6, 6.6], "optB88-vdW": [5.5, 6.7, 7.6], "RPBE": [6.2, 7.3, 8.1], "range": [2.0, 1.7, 1.5], "range_without_RPBE": [1.3, 1.1, 1.0]}}, "backward": {"rev-vdW-DF2_zero_point_change_to_the_top_eV": -0.01, "rev-vdW-DF2_prefactor_over_the_top_at_300_°C_per_s": "3.2e+12", "log10_rate_constant_per_s": {"rev-vdW-DF2": [3.3, 4.9, 6.0], "r²SCAN+rVV10": [3.0, 4.7, 5.8], "optB88-vdW": [3.0, 4.7, 5.9], "RPBE": [2.2, 4.0, 5.3], "range": [1.1, 0.9, 0.7], "range_without_RPBE": [0.3, 0.2, 0.2]}}}, "in_rev-vdW-DF2": {"apart": {"Ni(CH3NC(CH3)NCH2)*": "Ni to 4 Al; C to 1 Al; N to 1 Al (×2)", "Ni*": "Ni to 4 Al", "CH3NC(CH3)NCH2*": "C to 1 Al; N to 1 Al (×2)"}, "along_the_path": {"before": {"eV_against_the_top_on_the_structures_mesh": -0.66, "parting_Ni1–N11_Å": 2.19, "bonded": "Ni to 4 Al; C to 1 Al; N to 1 Al (×2)"}, "top": {"eV_against_the_top_on_the_structures_mesh": 0.0, "parting_Ni1–N11_Å": 3.17, "bonded": "Ni to 4 Al; C to 1 Al; N to 1 Al (×2)"}, "after": {"eV_against_the_top_on_the_structures_mesh": -1.26, "parting_Ni1–N11_Å": 4.05, "bonded": "Ni to 8 Al; C to 1 Al; N to 1 Al (×2)"}}, "at_the_top": {"bonds_to_the_slab_Å": {"Ni1–Al(s)": [2.25, 2.3, 2.34, 2.43], "C2–Al(s)": [2.05], "N5–Al(s)": [1.94], "N11–Al(s)": [1.96]}, "own_bonds_Å": {"C2–N5": 1.48, "N5–C6": 1.34, "C6–C7": 1.5, "C6–N11": 1.34, "N11–C12": 1.46}, "bader_charge_e": -3.26, "bader_charges_e": {"Ni1": -1.66, "C2": -0.29, "N5": -1.38, "C6": 1.01, "C7": 0.01, "N11": -1.36, "C12": 0.33}, "work_function_eV": {"clean": 3.87, "with_it": 3.4}, "largest_move_of_a_slab_atom_Å": 0.74, "wavenumbers_cm-1": "62 70 89 112 158 167 184 191 211 223 228 285 335 366 488 536 548 613 670 832 940 998 1007 1080 1087 1120 1137 1160 1342 1377 1395 1403 1417 1435 1442 1449 1485 2893 2907 2938 2961 2982 2986 3001 3060", "structure_Å": "Ni1 0.00 0.00 0.73; C2 -4.04 -0.97 2.19; H3 -3.64 -0.28 2.95; H4 -5.03 -1.34 2.53; N5 -3.10 -2.08 1.93; C6 -2.04 -2.25 2.72; C7 -2.10 -1.93 4.19; H8 -1.68 -2.76 4.77; H9 -3.13 -1.76 4.51; H10 -1.50 -1.04 4.42; N11 -0.90 -2.69 2.17; C12 0.20 -3.13 3.03; H13 1.04 -3.45 2.40; H14 0.57 -2.32 3.68; H15 -0.10 -3.98 3.66; Al(s) 1.94 -1.24 -0.05; Al(s) -1.84 0.99 -0.21; Al(s) 1.62 1.41 0.07; Al(s) -0.55 -2.23 0.30; Al(s) -4.17 -0.12 0.33; Al(s) -3.32 -2.84 0.16"}}, "doubts": ["Some of these results are doubtful; see the notes after them."], "notes_on_the_results": {"doubts": ["On a rigid slab the saddle has no imaginary mode, so its lowest one is left out of the rates.", "The minimum just after the top lies 0.40 eV below the products apart, so the way back from there is that much higher."]}, "run_times": ["a search for a fragment's poses with the learned potential PET-MAD (105 atoms): 1,821 s on 16 vCPUs (Intel Xeon).", "a search for a step's saddles with the learned potential PET-MAD (105 atoms): 1,379 s on 16 vCPUs (Intel Xeon).", "rev-vdW-DF2 search for a saddle and its ends in our DFT code, with the learned potential PET-MAD choosing the steps (105 atoms): 1,405 s on 16 vCPUs (Intel Xeon).", "rev-vdW-DF2 relaxation of a slab in our DFT code (90 atoms): 31 s on 16 vCPUs (AMD EPYC).", "rev-vdW-DF2 single point on a slab in our DFT code, with a search for lower electronic states, 3 runs (90 to 105 atoms): 22 to 587 s each on 16 vCPUs (AMD EPYC, Intel Xeon).", "r²SCAN+rVV10 single point on a slab in our DFT code, with a search for lower electronic states, 2 runs (90 to 105 atoms): 209 to 441 s each on 16 vCPUs (Intel Xeon).", "optB88-vdW single point on a slab in our DFT code, with a search for lower electronic states, 2 runs (90 to 105 atoms): 114 to 123 s each on 16 vCPUs (Intel Xeon).", "RPBE single point on a slab in our DFT code, with a search for lower electronic states, 2 runs (90 to 105 atoms): 131 to 205 s each on 16 vCPUs (Intel Xeon).", "searches for saddles and their ends with a learned potential, and not DFT (105 atoms): 28 s on one shared H100.", "rev-vdW-DF2 force constants of an adsorbate by finite differences in our DFT code, 3 runs (105 atoms): 420 to 635 s each on 16 vCPUs (AMD EPYC)."]}